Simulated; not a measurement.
{"subject": "Diffusion of Ru along the Σ3 (111)[1-10] symmetric tilt boundary of Al (fcc)", "series": ["Solutes and the host's own atoms diffusing along the Σ3 (111)[1-10] symmetric tilt boundary of Al (fcc), in which the moving element changes", "Diffusion of Ru along grain boundaries of Al (fcc), in which the boundary changes", "Diffusion of Ru along the Σ3 (111)[1-10] symmetric tilt boundary of metals, in which the host changes"], "method": "Plane-wave PAW r²SCAN, at a cutoff of 450 eV, with no spin–orbit coupling, zero-point energy, tunnelling or entropy. The periodic cell has 144 sites and one defect, 9.8 Å from its images. Its size is fixed, as are the atoms at its second boundary, 13.9 Å away. The perfect crystal's cell has 108 sites, and meshes that are about as dense. A learned potential proposed the defect's forms and the hops between them, some of several atoms at once, within about 4.5 Å of the boundary. An optimiser of ours then relaxed on r²SCAN's forces the forms that might be lowest, and the forms and saddles of the lowest routes, aiming at 0.03 eV/Å, on 6 k-points and with a Gaussian smearing of 0.25 eV. Those runs had no spin. It passed by those of the host's hops that the potential, corrected by the case's DFT results, put about 0.3 eV or more under their route's top. Hops in which atoms pass from site to site in a ring round the cell were left out. Each relaxed hop was traced from end to end, in steps that move no atom by more than about 1 Å, so a short one may have no points but its ends and its top. No frequencies were calculated. Each energy is a single point on 24 k-points, with a search for lower electronic states, extrapolated from a smearing of 0.15 eV. There the program solves a few k-points and interpolates to the rest, and the search's trials take a coarser mesh. The other methods are such single points on r²SCAN's deciding structures, on 24 k-points, scaled to their own volume of Al: PBEsol (360 eV, lengths × 1.0048) and RPBE (360 eV, lengths × 1.0177). Lengths, charges and moments are r²SCAN's. A route is a chain of hops that carries Ru on without end, at least partly along the named direction, and its migration barrier is its highest point over that defect's lowest form. A guest and its vacancy or extra atom travel together, within about half the cell's width, so routes on which they part are left out. Each activation energy counts from the lowest state in its own cell, so where the boundary binds the mover it can have a higher one than the crystal and still carry more. An activation energy adds the cost of forming that defect from the lowest state of Ru in the same cell, with the host's atoms taken from or given to the perfect crystal.", "known_errors": "In random cases without a gap, a second search, twice as hard and on another potential, changed the easiest direction's value by 0.03 eV on average (2% of the mean value), and by over 0.1 eV in 4 of 32, and the other direction's by 0.02 eV on average (1% of the mean value), and by over 0.1 eV in 3 of 32. In tests, mostly of metals' grain boundaries, a new search in a cell of about twice the area changed the easiest direction's value by 0.15 eV on average (8% of the mean value), and by over 0.1 eV in 7 of 12, and the other direction's by 0.13 eV on average (6% of the mean value), and by over 0.1 eV in 3 of 11. One ordered boundary or interface at 0 K isn't a real one, which is more disordered and has many routes.", "lab_check": "This sort missed its lab check, of activation energies in metals. Differences between guests in one metal were off by 0.41 eV, or 148% of their measured size. Differences between metals' self-diffusion were off by 0.50 eV, or 54% of their measured size. Most guests' measurements are of the triple product, which includes segregation, and were compared with the route's top over the guest in the perfect crystal. The median of three of our higher-energy boundaries stood for a polycrystal. Each was taken in its easiest direction, though a real polycrystal needs the harder ones too.", "clean_boundary": {"method": "r²SCAN", "crystal": "fcc", "sigma": 3, "disorientation_deg": 60.0, "energy_J_m2": 0.067, "excess_volume_A": 0.03, "work_of_separation_J_m2": 1.82, "roomiest_hole_radius_A": 2.0, "roomiest_hole_radius_in_the_bulk_A": 2.0, "repeat_in_coincidence_cells": 1, "found_by": "A search of 4,520 trials on interatomic potentials, ranked by the learned PET-MAD, varied the grains' slide, the boundary's number of atoms and its repeat, at the crystal's composition. r²SCAN relaxed the lowest candidates, and this is the lowest of those that ended soundly, or the simplest that ties with it."}, "in_the_perfect_crystal": [{"defect": "Ru on a site", "searched": {"PET-MAD": {"starts": 5, "forms": 1}, "r²SCAN": {"forms": 1}}, "forms": [{"form": "A", "Ru": {"neighbours_A": {"Al": [2.75, 2.75, 2.75, 2.75, 2.75, 2.75, 2.75, 2.75, 2.75, 2.75, 2.75, 2.75]}, "next_atom_beyond_those_A": 4.02, "Voronoi_volume_A3": 14.7, "from_the_nearest_Al_site_A": 0.0}, "over_the_lowest_form_eV": {"r²SCAN": 0.0}}], "lowest_form_over_the_lowest_state_of_Ru_here_eV": {"r²SCAN": 0.0, "PBEsol": 0.0, "RPBE": 0.0}}, {"defect": "Ru in place of Al, with one Al vacancy", "searched": {"PET-MAD": {"starts": 20, "forms": 5, "paths": 9}, "r²SCAN": {"forms": 4, "paths": 1}}, "forms": [{"form": "A", "Ru": {"neighbours_A": {"Al": [2.74, 2.74, 2.74, 2.74, 2.75, 2.75, 2.76, 2.76, 2.76, 2.76, 2.77, 2.78]}, "next_atom_beyond_those_A": 4.01, "Voronoi_volume_A3": 14.8, "from_the_nearest_Al_site_A": 0.03}, "emptiest_Al_site_before_it_was_emptied": {"neighbours_A": {"Al": [2.82, 2.82, 2.82, 2.82, 2.82, 2.82, 2.82, 2.82, 2.82, 2.82, 2.82, 2.82]}, "next_atom_beyond_those_A": 3.99, "Voronoi_volume_A3": 15.9}, "nearest_atom_to_that_site_now_A": 2.78, "Ru_to_that_A": 5.62, "over_the_lowest_form_eV": {"r²SCAN": 0.0}}, {"form": "B", "Ru": {"neighbours_A": {"Al": [2.71, 2.72, 2.72, 2.73, 2.75, 2.75, 2.76, 2.76, 2.78, 2.78, 2.78, 2.79]}, "next_atom_beyond_those_A": 4.01, "Voronoi_volume_A3": 14.7, "from_the_nearest_Al_site_A": 0.06}, "emptiest_Al_site_before_it_was_emptied": {"neighbours_A": {"Al": [2.82, 2.82, 2.82, 2.82, 2.82, 2.82, 2.82, 2.82, 2.82, 2.82, 2.82, 2.82]}, "next_atom_beyond_those_A": 3.99, "Voronoi_volume_A3": 15.9}, "nearest_atom_to_that_site_now_A": 2.73, "Ru_to_that_A": 3.93, "over_the_lowest_form_eV": {"r²SCAN": 0.05}}, {"form": "C", "Ru": {"neighbours_A": {"Al": [2.64, 2.68, 2.68, 2.69, 2.69, 2.73, 2.73, 2.73, 2.74, 2.75, 2.76]}, "next_atom_beyond_those_A": 3.93, "Voronoi_volume_A3": 14.9, "from_the_nearest_Al_site_A": 0.15}, "emptiest_Al_site_before_it_was_emptied": {"neighbours_A": {"Al": [2.82, 2.82, 2.82, 2.82, 2.82, 2.82, 2.82, 2.82, 2.82, 2.82, 2.82, 2.82]}, "next_atom_beyond_those_A": 3.99, "Voronoi_volume_A3": 15.9}, "nearest_atom_to_that_site_now_A": 2.65, "Ru_to_that_A": 2.97, "over_the_lowest_form_eV": {"r²SCAN": 0.08}}, {"form": "D", "Ru": {"neighbours_A": {"Al": [2.74, 2.74, 2.74, 2.74, 2.75, 2.75, 2.75, 2.75, 2.76, 2.76, 2.76, 2.76]}, "next_atom_beyond_those_A": 4.01, "Voronoi_volume_A3": 14.7, "from_the_nearest_Al_site_A": 0.01}, "emptiest_Al_site_before_it_was_emptied": {"neighbours_A": {"Al": [2.82, 2.82, 2.82, 2.82, 2.82, 2.82, 2.82, 2.82, 2.82, 2.82, 2.82, 2.82]}, "next_atom_beyond_those_A": 3.99, "Voronoi_volume_A3": 15.9}, "nearest_atom_to_that_site_now_A": 2.76, "Ru_to_that_A": 6.32, "over_the_lowest_form_eV": {"r²SCAN": 0.08}}], "lowest_form_over_the_lowest_state_of_Ru_here_eV": {"r²SCAN": 0.71, "PBEsol": 0.74, "RPBE": 0.62}, "main_hops": [{"hop": 1, "between_forms": ["C", "C"], "atoms_that_move_A": [["Ru", 3.12]], "Ru_at_the_top": {"neighbours_A": {"Al": [2.4, 2.4, 2.51, 2.51, 2.63, 2.64]}, "next_atom_beyond_those_A": 3.45, "Voronoi_volume_A3": 17.9}, "top_over_its_two_ends_eV": {"r²SCAN": [2.05, 2.05]}, "top_over_the_lowest_form_eV": {"r²SCAN": 2.13}}], "lowest_route_in_any_direction": {"hops_in_a_repeat": 4, "repeat_A": 2.83, "highest_hop": 1, "migration_barrier_eV": {"r²SCAN": 2.13, "PBEsol": 1.92, "RPBE": 1.76}}}, {"defect": "Ru as an interstitial, or on a site beside an interstitial Al atom", "searched": {"PET-MAD": {"starts": 69, "forms": 7, "paths": 251}, "r²SCAN": {"forms": 1, "paths": 4, "further_tops_looked_at": 15}}, "forms": [{"form": "A", "Ru": {"neighbours_A": {"Al": [2.31, 2.39, 2.39, 2.39, 2.4, 2.57, 2.89, 2.89, 2.89, 2.9]}, "next_atom_beyond_those_A": 3.95, "Voronoi_volume_A3": 12.6, "from_the_nearest_Al_site_A": 1.39}, "host_atoms_well_off_their_sites": 1, "over_the_lowest_form_eV": {"r²SCAN": 0.0}}], "lowest_form_over_the_lowest_state_of_Ru_here_eV": {"r²SCAN": 2.21, "PBEsol": 1.76, "RPBE": 1.64}, "main_hops": [{"hop": 1, "between_forms": ["A", "A"], "atoms_that_move_A": [["Ru", 2.95], ["Al", 0.93], ["Al", 0.91]], "Ru_at_the_top": {"neighbours_A": {"Al": [2.25, 2.25, 2.51, 2.51, 2.51, 2.52]}, "next_atom_beyond_those_A": 2.91, "Voronoi_volume_A3": 12.9}, "top_over_its_two_ends_eV": {"r²SCAN": [1.32, 1.32]}, "top_over_the_lowest_form_eV": {"r²SCAN": 1.32}}], "lowest_route_in_any_direction": {"hops_in_a_repeat": 2, "repeat_A": 2.83, "highest_hop": 1, "migration_barrier_eV": {"r²SCAN": 1.32, "PBEsol": 1.28, "RPBE": 1.23}}}], "at_the_boundary": [{"defect": "Ru on a site", "searched": {"PET-MAD": {"starts": 10, "forms": 2}, "r²SCAN": {"forms": 2}}, "forms": [{"form": "A", "Ru": {"height_A": 0.0, "neighbours_A": {"Al": [2.74, 2.74, 2.74, 2.74, 2.75, 2.75, 2.75, 2.75, 2.76, 2.76, 2.76, 2.76]}, "next_atom_beyond_those_A": 4.04, "Voronoi_volume_A3": 14.7, "from_the_nearest_Al_site_A": 0.01}, "over_the_lowest_form_eV": {"r²SCAN": 0.0}}], "lowest_form_over_the_lowest_state_of_Ru_here_eV": {"r²SCAN": 0.0, "PBEsol": 0.0, "RPBE": 0.0}}, {"defect": "Ru in place of Al, with one Al vacancy", "searched": {"PET-MAD": {"starts": 46, "forms": 14, "paths": 27}, "r²SCAN": {"forms": 4, "paths": 1}}, "forms": [{"form": "A", "Ru": {"height_A": 0.0, "neighbours_A": {"Al": [2.64, 2.67, 2.67, 2.68, 2.69, 2.71, 2.71, 2.71, 2.75, 2.76, 2.79]}, "next_atom_beyond_those_A": 3.95, "Voronoi_volume_A3": 14.7, "from_the_nearest_Al_site_A": 0.16}, "emptiest_Al_site_before_it_was_emptied": {"height_A": 0.0, "neighbours_A": {"Al": [2.82, 2.82, 2.82, 2.82, 2.82, 2.82, 2.84, 2.84, 2.84, 2.84, 2.84, 2.84]}, "next_atom_beyond_those_A": 4.01, "Voronoi_volume_A3": 16.1}, "nearest_atom_to_that_site_now_A": 2.5, "Ru_to_that_A": 2.98, "over_the_lowest_form_eV": {"r²SCAN": 0.0}}, {"form": "B", "Ru": {"height_A": 0.04, "neighbours_A": {"Al": [2.7, 2.71, 2.72, 2.72, 2.75, 2.75, 2.75, 2.76, 2.77, 2.79, 2.8, 2.8]}, "next_atom_beyond_those_A": 4.02, "Voronoi_volume_A3": 14.7, "from_the_nearest_Al_site_A": 0.07}, "emptiest_Al_site_before_it_was_emptied": {"height_A": 2.33, "neighbours_A": {"Al": [2.82, 2.82, 2.82, 2.82, 2.82, 2.82, 2.82, 2.82, 2.82, 2.84, 2.84, 2.84]}, "next_atom_beyond_those_A": 3.99, "Voronoi_volume_A3": 16.0}, "nearest_atom_to_that_site_now_A": 2.72, "Ru_to_that_A": 3.94, "over_the_lowest_form_eV": {"r²SCAN": 0.02}}, {"form": "C", "Ru": {"height_A": 0.12, "neighbours_A": {"Al": [2.65, 2.65, 2.66, 2.69, 2.7, 2.73, 2.73, 2.74, 2.74, 2.76, 2.77]}, "next_atom_beyond_those_A": 3.94, "Voronoi_volume_A3": 14.8, "from_the_nearest_Al_site_A": 0.15}, "emptiest_Al_site_before_it_was_emptied": {"height_A": 2.33, "neighbours_A": {"Al": [2.82, 2.82, 2.82, 2.82, 2.82, 2.82, 2.82, 2.82, 2.82, 2.84, 2.84, 2.84]}, "next_atom_beyond_those_A": 3.99, "Voronoi_volume_A3": 16.0}, "nearest_atom_to_that_site_now_A": 2.64, "Ru_to_that_A": 2.99, "over_the_lowest_form_eV": {"r²SCAN": 0.06}}], "lowest_form_over_the_lowest_state_of_Ru_here_eV": {"r²SCAN": 0.68, "PBEsol": 0.68, "RPBE": 0.56}, "main_hops": [{"hop": 1, "between_forms": ["A", "A"], "atoms_that_move_A": [["Ru", 3.14]], "Ru_at_the_top": {"height_A": 0.0, "neighbours_A": {"Al": [2.39, 2.57, 2.57, 2.66, 2.77, 2.77, 2.77, 2.77]}, "next_atom_beyond_those_A": 3.48, "Voronoi_volume_A3": 18.0}, "top_over_its_two_ends_eV": {"r²SCAN": [1.93, 1.93]}, "top_over_the_lowest_form_eV": {"r²SCAN": 1.93}}], "lowest_route_along_[1-10]": {"hops_in_a_repeat": 4, "repeat_A": {"[1-10]": 1.41, "[11-2]": 2.45}, "highest_hop": 1, "migration_barrier_eV": {"r²SCAN": 1.93, "PBEsol": 1.82, "RPBE": 1.69}}, "lowest_route_along_[11-2]": {"hops_in_a_repeat": 4, "repeat_A": {"[1-10]": 1.41, "[11-2]": 2.45}, "highest_hop": 1, "migration_barrier_eV": {"r²SCAN": 1.93, "PBEsol": 1.82, "RPBE": 1.69}}}, {"defect": "Ru as an interstitial, or on a site beside an interstitial Al atom", "searched": {"PET-MAD": {"starts": 103, "forms": 18, "paths": 778}, "r²SCAN": {"forms": 3, "paths": 7, "further_tops_looked_at": 10}}, "forms": [{"form": "A", "Ru": {"height_A": 3.07, "neighbours_A": {"Al": [2.33, 2.4, 2.4, 2.4, 2.41, 2.62, 2.82, 2.82, 2.82, 2.92]}, "next_atom_beyond_those_A": 3.95, "Voronoi_volume_A3": 12.6, "from_the_nearest_Al_site_A": 1.3}, "host_atoms_well_off_their_sites": 1, "over_the_lowest_form_eV": {"r²SCAN": 0.0}}, {"form": "B", "Ru": {"height_A": 1.52, "neighbours_A": {"Al": [2.32, 2.4, 2.4, 2.41, 2.41, 2.64, 2.81, 2.83, 2.83, 2.9]}, "next_atom_beyond_those_A": 3.95, "Voronoi_volume_A3": 12.6, "from_the_nearest_Al_site_A": 1.32}, "host_atoms_well_off_their_sites": 1, "over_the_lowest_form_eV": {"r²SCAN": 0.02}}, {"form": "C", "Ru": {"height_A": 1.08, "neighbours_A": {"Al": [2.3, 2.34, 2.36, 2.43, 2.44, 2.51, 2.69, 2.89]}, "next_atom_beyond_those_A": 3.03, "Voronoi_volume_A3": 12.6, "from_the_nearest_Al_site_A": 1.54}, "over_the_lowest_form_eV": {"r²SCAN": 0.34}}], "lowest_form_over_the_lowest_state_of_Ru_here_eV": {"r²SCAN": 2.14, "PBEsol": 1.7, "RPBE": 1.58}, "main_hops": [{"hop": 1, "between_forms": ["B", "C"], "atoms_that_move_A": [["Ru", 1.94], ["Al", 0.89]], "Ru_at_the_top": {"height_A": 0.7, "neighbours_A": {"Al": [2.28, 2.34, 2.44, 2.44, 2.6, 2.6, 2.75, 2.76, 2.81]}, "next_atom_beyond_those_A": 3.35, "Voronoi_volume_A3": 12.9}, "top_over_its_two_ends_eV": {"r²SCAN": [0.71, 0.39]}, "top_over_the_lowest_form_eV": {"r²SCAN": 0.73}}], "lowest_route_along_[1-10]": {"hops_in_a_repeat": 2, "repeat_A": {"[1-10]": 1.41, "[11-2]": 2.45}, "highest_hop": 1, "migration_barrier_eV": {"r²SCAN": 0.73, "PBEsol": 0.66, "RPBE": 0.62}}, "lowest_route_along_[11-2]": {"hops_in_a_repeat": 2, "repeat_A": {"[1-10]": 1.41, "[11-2]": 2.45}, "highest_hop": 1, "migration_barrier_eV": {"r²SCAN": 0.73, "PBEsol": 0.66, "RPBE": 0.62}}}], "result": {"in the perfect crystal": {"carried_in_r²SCAN_by": "Ru in place of Al, with one Al vacancy", "activation_energy_eV": {"r²SCAN": 2.84, "PBEsol": 2.66, "RPBE": 2.39}}, "along [1-10]": {"carried_in_r²SCAN_by": "Ru in place of Al, with one Al vacancy", "activation_energy_eV": {"r²SCAN": 2.61, "PBEsol": 2.36, "RPBE": 2.2}}, "along [11-2]": {"carried_in_r²SCAN_by": "Ru in place of Al, with one Al vacancy", "activation_energy_eV": {"r²SCAN": 2.61, "PBEsol": 2.36, "RPBE": 2.2}}, "segregation_energy_eV_negative_if_bound": {"r²SCAN": -0.03, "PBEsol": -0.04, "RPBE": -0.03}, "easiest_top_over_the_lowest_state_in_the_perfect_crystal_eV": {"r²SCAN": 2.58, "PBEsol": 2.32, "RPBE": 2.17}, "easiest_direction_less_the_perfect_crystal_eV": {"r²SCAN": -0.23, "PBEsol": -0.31, "RPBE": -0.18}, "agreement": "The methods agree on the sign. In r²SCAN, PBEsol and RPBE the activation energy is lower along the boundary. They span 0.13 eV, or 42% of the largest.", "with_the_segregation_energy_counted": {"about": "That difference plus the segregation energy is the change in the activation energy of the flux of Ru, while it's dilute and in equilibrium with the perfect crystal. A strongly bound one soon fills its sites, and then gains less.", "easiest_direction_less_the_perfect_crystal_eV": {"r²SCAN": -0.26, "PBEsol": -0.34, "RPBE": -0.22}, "agreement": "The methods agree on the sign. In r²SCAN, PBEsol and RPBE that flux has a lower activation energy along the boundary. They span 0.12 eV, or 35% of the largest."}, "log10_rates": {"about": "The common logarithm of (kT/h) exp(−E/kT), per second, with that activation energy as E. The prefactor is assumed, and entropies and correlation are left out, so it may be off by a few powers of ten.", "at_100_C": {"easiest direction": {"r²SCAN": -22.4, "PBEsol": -19.0, "RPBE": -16.8, "spread": 5.6}, "perfect crystal": {"r²SCAN": -25.5, "PBEsol": -23.0, "RPBE": -19.4, "spread": 6.1}}, "at_400_C": {"easiest direction": {"r²SCAN": -6.4, "PBEsol": -4.5, "RPBE": -3.3, "spread": 3.1}, "perfect crystal": {"r²SCAN": -8.1, "PBEsol": -6.8, "RPBE": -4.7, "spread": 3.4}}}}, "structures": {"of": "Ru in place of Al, with one Al vacancy, at the boundary, relaxed in r²SCAN", "cell_A": [[8.4739, 4.8924, 0.0], [-8.4739, 4.8924, 0.0], [0.0, 0.0, 27.7267]], "boundary_at_z_A": 13.86, "symbols": "Al Al Al Al Al Al Al Al Al Al Al Al Al Al Al Al Al Al Al Al Al Al Al Al Al Al Al Al Al Al Al Al Al Al Al Al Al Al Al Al Al Al Al Al Al Al Al Al Al Al Al Al Al Al Al Al Al Al Al Al Al Al Al Al Al Al Al Al Al Al Al Al Al Al Al Al Al Al Al Al Al Al Al Al Al Al Al Al Al Al Al Al Al Al Al Al Al Al Al Al Al Al Al Al Al Al Al Al Al Al Al Al Al Al Al Al Al Al Al Al Al Al Al Al Al Al Al Al Al Al Al Al Al Al Al Al Al Al Al Al Al Al Ru", "lowest_form_A": [[-4.94, 6.12, 0.0], [-3.53, 3.67, 0.0], [-2.12, 6.12, 0.0], [-0.71, 8.56, 0.0], [-0.71, 3.67, 0.0], [0.71, 6.12, 0.0], [2.12, 8.56, 0.0], [0.71, 1.22, 0.0], [2.12, 3.67, 0.0], [3.53, 6.12, 0.0], [4.94, 3.67, 0.0], [6.36, 6.12, 0.0], [-3.53, 5.3, 2.33], [-3.53, 6.93, 4.64], [-4.94, 6.11, 6.98], [-3.54, 5.3, 9.32], [-3.57, 6.93, 11.63], [-3.57, 6.93, 16.1], [-3.53, 5.31, 18.41], [-4.94, 6.11, 20.74], [-3.53, 6.93, 23.09], [-3.53, 5.3, 25.4], [-2.12, 2.85, 2.33], [-2.12, 4.49, 4.64], [-3.53, 3.68, 6.95], [-2.11, 2.85, 9.25], [-2.07, 4.43, 11.55], [-2.07, 4.43, 16.18], [-2.11, 2.85, 18.48], [-3.53, 3.68, 20.78], [-2.12, 4.49, 23.09], [-2.12, 2.85, 25.4], [-0.71, 5.3, 2.33], [-0.7, 6.93, 4.64], [-2.12, 6.11, 6.96], [-0.7, 5.3, 9.27], [-0.76, 6.9, 11.6], [-2.38, 5.89, 13.87], [-0.76, 6.9, 16.13], [-0.7, 5.3, 18.46], [-2.12, 6.11, 20.77], [-0.7, 6.93, 23.09], [-0.71, 5.3, 25.4], [0.71, 7.75, 2.33], [0.71, 9.38, 4.64], [-0.7, 8.56, 6.96], [0.7, 7.74, 9.27], [0.66, 9.35, 11.55], [-0.73, 8.54, 13.86], [0.66, 9.35, 16.18], [0.7, 7.74, 18.46], [-0.71, 8.56, 20.77], [0.71, 9.38, 23.09], [0.71, 7.75, 25.4], [0.71, 2.85, 2.33], [0.71, 4.49, 4.64], [-0.7, 3.67, 6.96], [0.71, 2.85, 9.26], [0.74, 4.48, 11.57], [-0.72, 3.67, 13.86], [0.75, 4.48, 16.16], [0.71, 2.85, 18.47], [-0.7, 3.67, 20.77], [0.71, 4.48, 23.09], [0.71, 2.85, 25.4], [2.12, 5.3, 2.33], [2.12, 6.93, 4.64], [0.71, 6.12, 6.95], [2.12, 5.32, 9.26], [2.14, 7.0, 11.59], [0.7, 6.13, 13.86], [2.14, 7.0, 16.14], [2.12, 5.32, 18.47], [0.71, 6.12, 20.78], [2.12, 6.93, 23.09], [2.12, 5.3, 25.4], [3.54, 7.75, 2.33], [3.54, 9.38, 4.64], [2.12, 8.57, 6.96], [3.53, 7.76, 9.27], [3.63, 9.42, 11.78], [2.14, 8.67, 13.86], [3.64, 9.42, 15.95], [3.54, 7.76, 18.46], [2.12, 8.57, 20.77], [3.53, 9.38, 23.09], [3.53, 7.75, 25.4], [2.12, 0.41, 2.33], [2.13, 2.04, 4.64], [0.72, 1.22, 6.96], [2.14, 0.4, 9.34], [2.14, 2.02, 11.62], [0.74, 1.21, 13.86], [2.14, 2.02, 16.1], [2.14, 0.4, 18.39], [0.72, 1.22, 20.77], [2.12, 2.04, 23.09], [2.12, 0.4, 25.4], [3.53, 2.85, 2.33], [3.54, 4.48, 4.64], [2.13, 3.67, 6.96], [3.53, 2.85, 9.3], [3.52, 4.55, 11.54], [2.15, 3.66, 13.86], [3.52, 4.54, 16.19], [3.53, 2.85, 18.43], [2.13, 3.67, 20.77], [3.53, 4.48, 23.09], [3.53, 2.85, 25.4], [4.94, 5.3, 2.33], [4.95, 6.93, 4.64], [3.54, 6.12, 6.96], [4.95, 5.31, 9.26], [4.95, 6.98, 11.59], [3.55, 6.12, 13.86], [4.95, 6.98, 16.13], [4.95, 5.31, 18.47], [3.54, 6.12, 20.77], [4.94, 6.93, 23.09], [4.94, 5.3, 25.4], [6.35, 2.85, 2.33], [6.36, 4.48, 4.64], [4.94, 3.67, 6.96], [6.35, 2.85, 9.26], [6.32, 4.46, 11.57], [4.88, 3.62, 13.87], [6.32, 4.46, 16.16], [6.35, 2.85, 18.47], [4.94, 3.67, 20.77], [6.36, 4.48, 23.09], [6.35, 2.85, 25.39], [7.77, 5.3, 2.33], [7.77, 6.94, 4.64], [6.36, 6.12, 6.94], [7.77, 5.3, 9.26], [7.8, 6.91, 11.57], [6.33, 6.12, 13.86], [7.8, 6.91, 16.15], [7.77, 5.3, 18.47], [6.36, 6.12, 20.78], [7.77, 6.93, 23.09], [7.77, 5.3, 25.4], [-5.03, 6.25, 13.86]], "top_of_the_easiest_route_A": [[-4.94, 6.12, 0.0], [-3.53, 3.67, 0.0], [-2.12, 6.12, 0.0], [-0.71, 8.56, 0.0], [-0.71, 3.67, 0.0], [0.71, 6.12, 0.0], [2.12, 8.56, 0.0], [0.71, 1.22, 0.0], [2.12, 3.67, 0.0], [3.53, 6.12, 0.0], [4.94, 3.67, 0.0], [6.36, 6.12, 0.0], [-3.53, 5.3, 2.33], [-3.52, 6.93, 4.64], [-4.93, 6.12, 6.97], [-3.51, 5.31, 9.32], [-3.58, 6.85, 11.75], [-3.58, 6.85, 15.99], [-3.5, 5.31, 18.41], [-4.93, 6.12, 20.76], [-3.53, 6.93, 23.09], [-3.53, 5.3, 25.4], [-2.12, 2.85, 2.33], [-2.11, 4.49, 4.64], [-3.53, 3.68, 6.97], [-2.12, 2.87, 9.29], [-2.21, 4.48, 11.75], [-2.21, 4.48, 15.99], [-2.11, 2.88, 18.44], [-3.52, 3.68, 20.76], [-2.12, 4.49, 23.09], [-2.12, 2.85, 25.4], [-0.71, 5.3, 2.33], [-0.7, 6.93, 4.64], [-2.12, 6.12, 6.96], [-0.71, 5.3, 9.28], [-0.67, 6.95, 11.52], [-1.81, 6.29, 13.87], [-0.67, 6.95, 16.21], [-0.71, 5.3, 18.45], [-2.12, 6.12, 20.77], [-0.7, 6.93, 23.08], [-0.71, 5.3, 25.4], [0.7, 7.74, 2.33], [0.71, 9.38, 4.64], [-0.7, 8.56, 6.96], [0.73, 7.76, 9.25], [0.73, 9.39, 11.56], [-0.62, 8.66, 13.86], [0.72, 9.39, 16.17], [0.72, 7.76, 18.48], [-0.71, 8.56, 20.77], [0.71, 9.38, 23.09], [0.71, 7.75, 25.4], [0.71, 2.85, 2.33], [0.71, 4.49, 4.64], [-0.7, 3.67, 6.96], [0.71, 2.86, 9.28], [0.68, 4.51, 11.56], [-0.69, 3.7, 13.87], [0.68, 4.51, 16.16], [0.71, 2.86, 18.45], [-0.7, 3.67, 20.77], [0.71, 4.48, 23.08], [0.71, 2.85, 25.4], [2.12, 5.3, 2.33], [2.12, 6.93, 4.64], [0.71, 6.12, 6.96], [2.13, 5.3, 9.27], [2.14, 6.94, 11.56], [0.84, 6.14, 13.86], [2.14, 6.94, 16.17], [2.13, 5.3, 18.46], [0.71, 6.11, 20.77], [2.12, 6.94, 23.09], [2.12, 5.3, 25.4], [3.53, 7.75, 2.33], [3.54, 9.38, 4.64], [2.13, 8.57, 6.96], [3.55, 7.75, 9.28], [3.52, 9.37, 11.61], [2.28, 8.65, 13.86], [3.52, 9.37, 16.12], [3.55, 7.75, 18.45], [2.13, 8.57, 20.78], [3.54, 9.38, 23.09], [3.53, 7.75, 25.4], [2.12, 0.41, 2.33], [2.13, 2.04, 4.64], [0.71, 1.22, 6.96], [2.13, 0.42, 9.28], [2.1, 2.05, 11.59], [0.76, 1.27, 13.87], [2.1, 2.06, 16.14], [2.14, 0.42, 18.46], [0.72, 1.23, 20.77], [2.13, 2.04, 23.09], [2.12, 0.4, 25.4], [3.53, 2.86, 2.33], [3.54, 4.49, 4.64], [2.13, 3.67, 6.96], [3.55, 2.84, 9.29], [3.54, 4.44, 11.57], [2.13, 3.68, 13.87], [3.54, 4.44, 16.16], [3.55, 2.85, 18.44], [2.13, 3.67, 20.77], [3.53, 4.49, 23.09], [3.53, 2.85, 25.4], [4.94, 5.3, 2.33], [4.95, 6.94, 4.64], [3.54, 6.12, 6.96], [4.95, 5.3, 9.28], [4.95, 6.91, 11.59], [3.6, 6.13, 13.86], [4.95, 6.91, 16.14], [4.95, 5.3, 18.45], [3.54, 6.12, 20.77], [4.95, 6.94, 23.09], [4.94, 5.3, 25.4], [6.35, 2.85, 2.33], [6.36, 4.49, 4.64], [4.95, 3.67, 6.96], [6.35, 2.85, 9.28], [6.37, 4.45, 11.56], [4.97, 3.66, 13.87], [6.37, 4.45, 16.16], [6.35, 2.85, 18.45], [4.95, 3.67, 20.77], [6.36, 4.49, 23.08], [6.35, 2.85, 25.4], [7.77, 5.3, 2.33], [7.77, 6.93, 4.64], [6.36, 6.12, 6.96], [7.78, 5.31, 9.27], [7.74, 6.96, 11.57], [6.37, 6.12, 13.87], [7.74, 6.96, 16.16], [7.78, 5.31, 18.46], [6.36, 6.12, 20.77], [7.77, 6.93, 23.09], [7.77, 5.3, 25.4], [-3.88, 5.1, 13.86]]}, "run_times": ["search for forms and paths on the learned potential PET-MAD, 34 runs (107 to 145 atoms): 1 to 5,681 s each on 8 vCPUs (AMD EPYC 9755).", "search for forms and paths on the learned potential PET-MAD, 2 runs (143 to 145 atoms): 363 to 7,223 s each on 16 vCPUs (AMD EPYC 9755, Intel Xeon 6975P-C).", "force constants on the learned potential PET-MAD, from which DFT's optimiser starts, 15 runs (143 to 145 atoms): 56 to 142 s each on 8 vCPUs (AMD EPYC 9755).", "r²SCAN relaxations of forms, paths and saddles in the DFT code, 20 runs (143 to 145 atoms): 10 to 54 s each on one H100.", "r²SCAN single point, with a search for lower electronic states, in the DFT code, 18 runs (107 to 145 atoms): 15 to 33 s each on one H100.", "PBEsol stresses of the perfect crystal, for its lattice, in the DFT code (1 atoms): 4 s on 16 vCPUs (AMD EPYC).", "PBEsol single point, with a search for lower electronic states, in the DFT code, 13 runs (107 to 145 atoms): 13 to 19 s each on one H100.", "RPBE stresses of the perfect crystal, for its lattice, in the DFT code (1 atoms): 4 s on 16 vCPUs (AMD EPYC).", "RPBE single point, with a search for lower electronic states, in the DFT code, 13 runs (107 to 145 atoms): 12 to 22 s each on one H100.", "PBEsol single point, with a search for lower electronic states, in the DFT code (144 atoms): 58 s on 16 vCPUs (AMD EPYC).", "RPBE single point, with a search for lower electronic states, in the DFT code (144 atoms): 64 s on 16 vCPUs (AMD EPYC).", "r²SCAN relaxations of forms, paths and saddles in the DFT code, 17 runs (107 to 109 atoms): 55 to 2,113 s each on 8 vCPUs (AMD EPYC 9755).", "r²SCAN single point, with a search for lower electronic states, in the DFT code (108 atoms): 103 s on 8 vCPUs (AMD EPYC).", "PBEsol single point, with a search for lower electronic states, in the DFT code (108 atoms): 45 s on 8 vCPUs (AMD EPYC).", "RPBE single point, with a search for lower electronic states, in the DFT code (108 atoms): 45 s on 8 vCPUs (AMD EPYC)."]}